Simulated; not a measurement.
{"molecule": "SnCl3(OiPr)", "what": "The cross section and rate for the ionisation of trichloro(isopropoxo)tin by electrons, with its polarisability, in the gas", "formula": "C3H7Cl3OSn", "ligands": {"OiPr": "isopropoxo"}, "about": "Each species is calculated as one molecule in vacuum, in its lowest form found. Molecules are chosen to fill series, and some have never been made.", "series": ["The ions of MCl3(OiPr), in the gas", "The ions of Sn(OiPr)X3, in the gas", "The ions of SnCl3X, in the gas"], "method": {"structure": "The lowest form found of the neutral, a singlet, from starts that the learned potential OrbMol-v2 proposed. It was relaxed in ωB97X-D3(BJ), in PySCF.", "cross_section": "The binary-encounter-Bethe (BEB) model of Kim and Rudd (Phys. Rev. A 50, 3954), a formula with no fitted constant, on the binding and kinetic energies of Hartree–Fock orbitals from PySCF 2.15.1. Those are in def2-TZVP. The level with the largest share (91%) of the orbital that ωB97X-D3(BJ)'s ion lacks is moved to ωB97M-V's vertical ionisation energy, as is any that lies above that, and the others keep Hartree–Fock's energies, which are often too deep. The rates depend strongly on those levels, so they're rougher than the peak. It's the total over all the ions that a collision gives, but leaves out excitation followed by autoionisation. Orbitals of like energies are listed together. Atoms beyond Ne have that basis uncontracted, and SBKJC core potentials, after Huo and Kim (Chem. Phys. Lett. 319, 576). Ionisation from those cores is left out.", "on_G₀W₀'s_levels": "The same sum, on ωB97X-D3(BJ)'s orbitals in that basis, with their binding energies from PySCF's G₀W₀ (density-fitted, by analytic continuation), and with no level moved. Each estimates a band of the photoelectron spectrum, without spin–orbit coupling, though beyond about 20 eV a real band often breaks up into satellites. Levels that DFT puts deeper than 40 eV only keep DFT's energies, and are marked so. A level's make-up is Löwdin's, in the free atoms' orbitals.", "dipole_and_polarisability": "ωB97M-V without its VV10 term, in PySCF, with all electrons in x2c-TZVPPall and diffuse functions. The polarisability is the electronic part alone, from the dipole in small static fields."}, "checks_against_measurements": ["On 13 measured peak cross sections of main-group molecules (etchants, CO2 and halides of Si, Ga, Ge and Sn), BEB on Hartree–Fock's levels is off by a mean of 1.54 Å² (20.6%), and it misses the limits that were set beforehand (20% in values, 50% in their differences, and 85% of those with the right sign). Its mean signed error is -9.8%, and its largest is 3.71 Å². Its differences between related molecules are 38% off, and 10 of the 11 that are clearly not zero have the right sign. On those 13, BEB on G₀W₀'s levels is off by 22.7%, and misses the limits too. On 7 more (alcohols, oxides of nitrogen and C2H2), which are too few to judge, the two are off by 12.5% and 20.6%, or 16.1% and 19.5% with a rough value for SiMe4.", "The rates, and the cross sections away from the peak, aren't checked.", "On 240 measured photoelectron bands up to 20 eV, of 50 small closed-shell molecules with no metal (matched in order), G₀W₀ is off by a mean of 0.24 eV (1.6%) and at most 1.0 eV, which passes the limit of 3% that was set beforehand. On 58 measured first bands of closed shells, many with heavy atoms, G₀W₀ is off by a mean of 0.15 eV (1.3%) and at most 0.5 eV, which passes the limit of 3% that was set beforehand. Radicals' aren't checked.", "On 16 measured polarisabilities (of hydrides, halides, three metallocenes and OsO4), ωB97M-V is off by a mean of 0.31 Å³ (3.6%), which passes the limit of 6% that was set beforehand, as do its trends. It had no case like this one, so this counts as unchecked."], "vertical_ionisation_energy_eV": {"ωB97M-V": 10.47, "PBE0-D3(BJ)": 10.27, "r²SCAN-D4": 10.05, "B2GP-PLYP-D3(BJ)": 10.62}, "Hartree–Fock_orbitals_[binding_eV,kinetic_eV,electrons]": [[12.4, 47.3, 2, "moved to the ionisation energy"], [12.5, 43.8, 2], [13.0, 24.0, 6], [13.3, 23.3, 4], [13.5, 27.5, 2], [14.2, 33.3, 2], [14.5, 29.6, 4], [15.0, 26.5, 4], [15.2, 30.8, 2], [16.6, 30.1, 2], [17.1, 32.7, 2], [17.7, 29.0, 2], [19.2, 28.4, 2], [22.0, 38.5, 2], [25.9, 35.0, 2], [28.6, 40.3, 2], [29.7, 14.6, 4], [30.4, 13.5, 2], [36.5, 67.5, 2], [306.2, 436.0, 6], [559.7, 794.5, 2]], "BEB_cross_section_Å²": {"12 eV": 0.143, "15 eV": 1.54, "20 eV": 6.3, "30 eV": 13.3, "50 eV": 19.3, "70 eV": 20.6, "100 eV": 20.1, "200 eV": 16.0, "500 eV": 9.33, "1000 eV": 5.64}, "its_peak": {"eV": 76, "Å²": 20.7}, "BEB_rate_coefficient_for_Maxwellian_electrons_m³_per_s": {"kT = 2 eV": {"value": 2.3e-16, "with_the_methods'_highest_and_lowest_ionisation_energies": [2.2e-16, 2.5e-16]}, "kT = 3 eV": {"value": 2.6e-15, "with_the_methods'_highest_and_lowest_ionisation_energies": [2.5e-15, 2.7e-15]}, "kT = 5 eV": {"value": 2.1e-14, "with_the_methods'_highest_and_lowest_ionisation_energies": [2.1e-14, 2.2e-14]}, "kT = 10 eV": {"value": 1.3e-13, "with_the_methods'_highest_and_lowest_ionisation_energies": [1.3e-13, 1.3e-13]}}, "on_G₀W₀'s_levels": {"G₀W₀_levels_[binding_eV,kinetic_eV,electrons,make-up]": [[10.9, 52.9, 2, "60% O 2p"], [11.4, 48.2, 2, "45% O 2p, 25% C 2p"], [12.2, 24.3, 6, "98% Cl 3p"], [12.5, 23.7, 4, "95% Cl 3p"], [12.7, 28.2, 2, "68% Cl 3p"], [13.3, 33.2, 4, "44% C 2p, 26% H 1s"], [13.7, 32.6, 2, "34% C 2p, 25% Cl 3p"], [14.1, 24.3, 4, "56% Cl 3p"], [14.2, 27.1, 2, "44% C 2p, 29% H 1s"], [15.3, 31.6, 2, "47% C 2p"], [15.8, 32.0, 2, "51% C 2p"], [16.3, 28.0, 2, "39% C 2p, 20% Cl 3p"], [17.7, 26.5, 2, "22% C 2p, 22% Cl 3p"], [19.8, 39.1, 2, "26% C 2s, 25% H 1s"], [22.9, 35.9, 2, "47% C 2s, 32% H 1s"], [24.9, 41.8, 2, "51% C 2s, 21% H 1s"], [25.2, 14.8, 4, "88% Cl 3s"], [25.9, 13.6, 2, "80% Cl 3s"], [30.8, 66.8, 2, "63% O 2s"], [280.2, 435.5, 6, "99% C 1s", "DFT's"], [523.3, 793.9, 2, "100% O 1s", "DFT's"]], "BEB_cross_section_Å²": {"12 eV": 0.13, "15 eV": 2.5, "20 eV": 8.02, "30 eV": 15.8, "50 eV": 22.1, "70 eV": 23.3, "100 eV": 22.5, "200 eV": 17.7, "500 eV": 10.2, "1000 eV": 6.16}, "its_peak": {"eV": 72, "Å²": 23.3}, "BEB_rate_coefficient_for_Maxwellian_electrons_m³_per_s": {"kT = 2 eV": 3.3e-16, "kT = 3 eV": 3.5e-15, "kT = 5 eV": 2.7e-14, "kT = 10 eV": 1.5e-13}, "agreement": "Its first level, at 10.93 eV, is 4% above ωB97M-V's vertical ionisation energy. Its peak is 13% above that on Hartree–Fock's levels, and its rate at kT = 3 eV is 36% above theirs."}, "in_ωB97M-V": {"dipole_moment_D": 2.19, "mean_polarisability_Å³": 17.9}, "atoms_in_ωB97X-D3(BJ)_Å": "Sn 0.000 0.000 0.000; Cl 0.065 2.242 0.436; Cl -0.518 -1.107 1.935; Cl -1.599 -0.385 -1.573; C 3.135 0.055 1.113; C 2.710 -1.078 0.188; C 3.848 -1.579 -0.688; O 1.664 -0.650 -0.706; H 3.466 0.925 0.525; H 2.309 0.375 1.771; H 3.961 -0.265 1.766; H 2.329 -1.918 0.799; H 3.494 -2.376 -1.358; H 4.665 -1.979 -0.067; H 4.243 -0.756 -1.305", "run_times": ["ωB97X-D3(BJ) relaxations of a neutral species, with its vibrations, and its single points in four functionals and with spin–orbit coupling, and its ions at that structure, its Hartree–Fock orbitals and its dipole in small fields, in PySCF (15 atoms): 1,349 s on 8 vCPUs (AMD EPYC).", "ωB97X-D3(BJ) single points of a neutral and its cation, with the neutral's Hartree–Fock orbitals and G0W0 levels, in PySCF (15 atoms): 171 s on 8 vCPUs (Intel Xeon)."]}